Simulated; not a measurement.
{"formula": "Mg4IrPdIn2", "space_group": "P-6m2", "property": "plasma frequency and Fermi velocity", "method": {"name": "r²SCAN", "program": "The DFT code and BoltzTraP2 26.3.1", "known_error": "In our tests on 28 metals, its plasma frequencies missed the measured ones by 13% in the median and were mostly too high, most of all in the magnets Fe and FeSn, at 1.7 and 2.6 times the measured."}, "notes": ["BoltzTraP2 interpolated the bands from 264 irreducible k-points. The sums over the Fermi surface are at 300 K, without spin–orbit coupling. The plasma frequency is Drude's, unscreened. All electrons are taken to have one mean free path λ, which isn't calculated. Correlations that make electrons heavier are left out."], "values": {"plasma_frequency_eV": 5.61, "rms_fermi_velocity_1e5_m_per_s": 7.0, "resistivity_times_mean_free_path_1e-16_ohm_m2": 11.8, "lowest_plasma_frequency_eV": 4.28, "highest_plasma_frequency_eV": 6.17, "resistivity_times_mean_free_path_along_best_axis_1e-16_ohm_m2": 10.1, "resistivity_times_mean_free_path_along_worst_axis_1e-16_ohm_m2": 17.6}, "structure": {"cell": {"a": 4.628, "c": 8.423}, "sites": [["Mg", "2g", 0, 0, 0.3227], ["Mg", "2h", "1/3", "2/3", 0.1678], ["Ir", "1a", 0, 0, 0], ["Pd", "1d", "1/3", "2/3", 0.5], ["In", "1e", "2/3", "1/3", 0], ["In", "1f", "2/3", "1/3", 0.5]], "relaxed_in": "r²SCAN", "starting_structure": "a calculated one from the Open Quantum Materials Database"}, "ground_state": {"method": "r²SCAN", "program": "dft", "energy_above_hull_meV_per_atom": 3, "magnetic_order": "none"}, "notes_on_the_results": {"notes": ["The plasma frequency is 6.17 eV in the ab plane and 4.28 along c, with a root mean square of 5.61. On their own k-mesh, these sums have 0.48 states per eV and atom at the Fermi level.", "The resistivity times λ is 10.1 × 10⁻¹⁶ Ω m² in the ab plane and 17.6 along c, with a harmonic mean of 11.8."]}, "run_times": {"this_property": ["r²SCAN single point with band energies, 2 runs (8 atoms, 405 k-points): 21 s (bands at 56 k-points) and 23 s (bands at 120 k-points) on 4 vCPUs (AMD EPYC).", "r²SCAN single point with band energies, 3 runs (8 atoms, 405 k-points): from 14 s (bands at 320 k-points) to 15 s (bands at 264 k-points) on 16 vCPUs (AMD EPYC), summing to 44 s.", "BoltzTraP2, band interpolation and Boltzmann transport, 3 runs (8 atoms, 6 bands): from 16 s (56 irreducible k-points) to 20 s (264 irreducible k-points) on 4 vCPUs (AMD EPYC), summing to 54 s.", "Together these used 18 vCPU-minutes."]}}